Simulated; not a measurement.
{"formula": "Zr3Cu", "space_group": "Imm2", "property": "orbital make-up of the electronic states", "method": {"name": "r²SCAN, with Löwdin's projections of the states", "program": "our DFT code", "known_error": "In our tests on 61 crystals, our DFT code and VASP agreed within 0.05 eV on a centre and 1 point on a share nine times in ten, but another choice of orbitals often changes a share by 10 to 60% of itself, and typically moves a centre by 0.1 eV, or by 0.3 for an early metal's d and 0.7 for a metal's p."}, "notes": ["Our DFT code projects the states on free atoms' orbitals, made orthogonal by Löwdin's method, and our own script averages over energy, so counts and shares are approximate.", "A shell's centre is the mean energy of the middle 80% of its filled states, over all its element's atoms, and its marks are the means around their 10% and 90% points. Its count includes its share of the bonds, so a formally empty shell has one too.", "Energies are from the Fermi level, and states are counted down to −12 eV, or −17 for Zr 4d. A shell may have gaps between its marks, so its centre is a mean and needn't be a level. Weight in a distant band can pull a mark far out, and the centre too.", "Densities of states are of both spins, and are converged to about 5%, except beside narrow peaks and in dips. Those at the Fermi level are averaged over about 0.1 eV, so beside a steep edge they take in its tail.", "The rest of the states lies in shells that aren't named, such as most elements' outer s, or in no orbital, as between the atoms. Most metals' empty p shells aren't projected on, so their neighbours' counts and shares take in part of that weight."], "caution": "The crystal's structure or ground state is in some doubt; see the notes after the results.", "values": {"filled_shells": {"Zr 4d": {"electrons_per_atom": 3.2, "centre_eV": -1.56, "lower_mark_eV": -3.6, "upper_mark_eV": -0.3}, "Cu 3d": {"electrons_per_atom": 9.6, "centre_eV": -3.54, "lower_mark_eV": -3.9, "upper_mark_eV": -2.7}}, "states_at_the_fermi_level_per_eV_per_atom": 0.83, "mean_states_per_eV_per_atom_in_ranges_from_the_fermi_level": {"−1.5 to 0 eV": 1.06, "−0.3 to 0 eV": 0.79, "0 to 0.3 eV": 0.73, "0 to 1.5 eV": 1.02}, "shares_at_the_fermi_level_percent": {"Zr 4d": 81, "Cu 3d": 3, "the rest": 16}, "states_at_the_fermi_level_per_eV_per_atom_of_its_element": {"Zr 4d": 0.89, "Cu 3d": 0.11}}, "structure": {"cell": {"a": 3.2, "b": 9.741, "c": 5.216}, "sites": [["Zr", "2a", 0, 0, 0], ["Zr", "4d", 0, 0.2147, 0.4242], ["Cu", "2b", 0, 0.5, 0.0728]], "relaxed_in": "r²SCAN", "starting_structure": "a calculated one from the Alexandria database"}, "ground_state": {"method": "r²SCAN", "program": "our DFT code", "energy_above_hull_meV_per_atom": 63, "magnetic_order": "none"}, "notes_on_the_results": {"notes": ["Within 1.5 eV of the Fermi level the density of states, per eV and atom and averaged over about 0.1 eV, is highest (1.40) at −1.10 eV. It stays above half of that from −1.53 to +0.18 eV, which reaches beyond those 1.5 eV. Within 1.5 eV of the Fermi level it is lowest (0.67) at +0.20 eV.", "The remaining notes are on the crystal's structure and ground state.", "Another structure of this formula, one from Alexandria in space group P4/mmm, lies 38 meV per atom below the crystal."]}, "run_times": {"this_property": ["Our DFT code, r²SCAN single point with density of states (4 atoms, 12×12×12 k-mesh, 22×22×22 k-mesh for the density of states): 21 s on 16 vCPUs (AMD EPYC)."]}}